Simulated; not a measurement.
{"formula": "Na2PbNpS4", "space_group": "P2/m", "property": "electric field gradients and quadrupole couplings", "method": {"name": "r²SCAN", "program": "dft", "known_error": "In our tests on 74 crystals, none a known magnet or with a U, 83 quadrupole couplings lay typically 10% from the measured ones, but small ones can be far off, and in four salts with nearly degenerate d orbitals Fe's Mössbauer splittings were mostly 1.6 to 3 times too large."}, "notes": ["The gradients are for atoms at rest. Vzz is the tensor's principal value of largest size. A coupling is the size of eQVzz/h, for the isotope's tabulated quadrupole moment Q (Stone, IAEA, INDC(NDS)-0833, 2021). A site's number counts its element's sites in the structure's order.", "Spin–orbit coupling is left out, which can move the gradients at and beside Pb and Np. In our tests it moved some heavy elements' by next to nothing, and Bi's in Bi₂Se₃ by over half.", "We haven't compared a gradient at Pb with measurement, so the known error doesn't cover it.", "The gradients are those of the magnetic state, whose order, uneven filling of the orbitals or slight distortion can give a site a gradient or an asymmetry that the structure's symmetry forbids. Where it makes a site's atoms differ, the largest is given. An NQR line leaves out the hyperfine field of that order, which would split it.", "The remaining notes are on the crystal's structure and ground state.", "A partly filled 5f shell has several states in r²SCAN, and a calculation can end in one that is up to 0.1 eV per atom above the lowest, with another gap and another ranking of the magnetic orders.", "The ground state's moments on neptunium are the spins alone, without the orbital moments that spin–orbit coupling brings. The real moments on neptunium, and their order, may be quite different, or they may vanish.", "r²SCAN puts the filled 5f levels of neptunium too high and the empty ones too low, so the real gap may be much wider than r²SCAN's.", "r²SCAN can choose the wrong magnetic order, or give one to a crystal that really has none."], "caution": "Some of these results are doubtful; see the notes after them.", "values": {"sites": {"Na1": {"Vzz_1e21_V_per_m2": 0.24, "asymmetry": 0.98, "isotope": "23Na", "quadrupole_coupling_size_MHz": 0.607, "highest_NQR_line_MHz": 0.348}, "Na2": {"Vzz_1e21_V_per_m2": 0.26, "asymmetry": 0.28, "Vzz_axis": "along c", "isotope": "23Na", "quadrupole_coupling_size_MHz": 0.666, "highest_NQR_line_MHz": 0.337}, "Pb": {"Vzz_1e21_V_per_m2": 4.12, "asymmetry": 0.06}, "Np": {"Vzz_1e21_V_per_m2": null}, "S1": {"Vzz_1e21_V_per_m2": -1.82, "asymmetry": 0.55, "isotope": "33S", "quadrupole_coupling_size_MHz": 3.06, "highest_NQR_line_MHz": 1.6}, "S2": {"Vzz_1e21_V_per_m2": 1.57, "asymmetry": 0.6, "isotope": "33S", "quadrupole_coupling_size_MHz": 2.64, "highest_NQR_line_MHz": 1.4}}}, "structure": {"cell": {"a": 6.979, "b": 4.083, "c": 7.219, "beta": 109.43}, "sites": [["Na", "1a", 0, 0, 0], ["Na", "1f", 0, 0.5, 0.5], ["Pb", "1e", 0.5, 0.5, 0], ["Np", "1g", 0.5, 0, 0.5], ["S", "2m", 0.2662, 0, 0.7258], ["S", "2n", 0.2698, 0.5, 0.2739]], "relaxed_in": "r²SCAN", "starting_structure": "a calculated one from the Alexandria database"}, "ground_state": {"method": "r²SCAN", "program": "dft", "energy_above_hull_meV_per_atom": 20, "magnetic_order": "antiferromagnetic", "kind_of_order_is_decided_in_this_method": false}, "notes_on_the_results": {"notes": ["In 10²¹ V/m², Vzz comes out as +12.5 (asymmetry 0.64) at Np. That isn't given as a value, since the f shell may be partly filled, and this calculation can't be relied on for which of its orbitals are filled.", "Where the asymmetry is near 1, Vzz's sign and axis say little.", "The remaining notes are on the crystal's structure and ground state.", "The magnetic order is undecided, since the lowest states are too close to rank with confidence.", "The gap depends on the order: in r²SCAN and on the same k-points, another state, with a net moment of 3.0 μB per formula unit, has a gap that is 0.13 eV narrower."]}, "run_times": {"this_property": ["r²SCAN single point with electric field gradients (16 atoms, 112 k-points, spin-polarised): 1.7 min on 16 vCPUs (Intel Xeon)."]}}